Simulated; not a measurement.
{"material": "Zn₀.₈₁₂₅Mg₀.₁₈₇₅S₀.₁₈₇₅Se₀.₈₁₂₅/GaAs on Ge(110)", "family": "junctions between semiconductors of different families", "design": {"substrate": "Ge", "face": "110", "first": "Zn0.8125Mg0.1875S0.1875Se0.8125", "second": "GaAs"}, "junction": "Zn₀.₈₁₂₅Mg₀.₁₈₇₅S₀.₁₈₇₅Se₀.₈₁₂₅/GaAs on Ge(110)", "substrate": "Ge", "face": "110", "method": "VASP. Each layer is strained to the substrate's lattice and relaxed in r²SCAN+rVV10. Its band edges are HSE06's, plus the shift that spin–orbit coupling gives the valence edge in r²SCAN. A superlattice of the two, relaxed in r²SCAN, lines them up. An alloy's conduction edge is the centre of its lowest unfolded valley. Its valence edge comes from the centre of its cell's three top levels, split again by the standard three-band formula, with its parents' calculated splitting under this strain and the cell's own strength of spin–orbit coupling.", "check_against_measurements": {"summary": "Against 14 measured junctions between families, the barrier for holes missed by 0.38 eV on average and by up to 0.75. Ten have germanium or its tin alloy as one side, six of them from one laboratory, and all ten steps came out too large in size. Only two join a III–V to a II–VI, and both came out about 0.2 eV too small. The other two, with silicon and copper chloride, came out 0.6 eV too small, and silicon-rich layers were left out of these rules after that was seen. Ten were measured on (001), where the offset depends on the interface's make-up, and all were calculated on (110). Barriers for electrons missed by 0.34 on average, their changes were no better than predicting none, and the gaps weren't scored.", "properties": {"barrier for holes": {"bar": "missed, with values 0.38 eV off on average against a bar of 0.34, though its error in a change is 0.17 where predicting no change has 0.49", "least_change_taken_as_resolved": "0.65 eV"}}, "failed": {"barrier for electrons": "an error in a change of 0.34 eV, against a bar of 0.17 and 0.33 for predicting no change"}}, "limits": "The atoms are at rest and the interfaces abrupt. Each layer is taken as coherent and uniform, whether or not it could be grown so. This method's gaps are mostly too small, by up to about 0.3 eV in cubic III–V compounds, 0.5 in cubic II–VI ones and 0.9 in ZnO, so it can close a narrow gap that is really open. Real interfaces between families mix and dope each other, which is left out. Against the centre of the top levels in cells of 256 atoms, in r²SCAN without spin–orbit coupling, an alloy's valence edge was mostly within 0.04 eV, but up to 0.12 too low in alloys of very unlike anions, whose highest, partly localised level lay up to 0.18 above it. The small cell also mixes the valleys, so the conduction edge can lie 0.3 eV above the cell's lowest level, and is then uncertain by about 0.1.", "definition": "A barrier is the step in energy that a carrier meets in passing from the first layer into the second, as the mean of the superlattice's two interfaces. For electrons it is the second layer's conduction edge less the first's, and for holes the first layer's valence edge less the second's.", "barriers_eV": {"HSE06": {"electrons": -0.089, "holes": -1.215}, "HSE06 with spin–orbit coupling": {"electrons": -0.089, "holes": -1.214}}, "alignment_as_calculated": "of type I, with both carriers in the second layer, though its smaller barrier is near enough to zero for the method's error to change the type", "first_layer": {"material": "Zn0.8125Mg0.1875S0.1875Se0.8125", "cell": "one special quasirandom structure of 32 atoms", "unstrained_a_by_Vegards_law_A": 5.649, "mean_strain_in_plane_percent": 0.02, "strain_along_growth_axis_percent": 0.07, "mean_tensile_stress_in_plane_GPa": 0.2, "mean_bond_lengths_A": {"Mg–S": 2.439, "Mg–Se": 2.537, "Zn–S": 2.36, "Zn–Se": 2.449}, "band_gap_eV": {"HSE06": 2.718, "HSE06 with spin–orbit coupling": 2.609}, "HSE06_valleys_above_conduction_edge_eV": {"Γ": [0.0], "X": [1.24, 1.24, 1.18], "L": [1.24, 1.27, 1.27, 1.27], "Δ": [1.36, 1.36, 1.34]}, "splitting_of_top_two_valence_bands_from_its_parents_under_this_strain_eV": 0.001, "small_cells_own_highest_level_above_the_valence_edge_eV": 0.017, "structure_before_relaxing": {"cell_A": [[7.99, 0.0, 0.0], [0.0, 11.3, 0.0], [0.0, 0.0, 7.988]], "symbols": ["Zn", "S", "Zn", "Se", "Mg", "Se", "Zn", "Se", "Zn", "S", "Zn", "Se", "Mg", "Se", "Zn", "Se", "Zn", "S", "Zn", "Se", "Zn", "Se", "Zn", "Se", "Zn", "Se", "Zn", "Se", "Mg", "Se", "Zn", "Se"], "positions_A": [[0.0, 0.0, 0.999], [0.0, 1.412, 2.996], [1.998, 2.825, 2.996], [1.998, 4.238, 0.999], [0.0, 0.0, 4.993], [0.0, 1.412, 6.99], [1.998, 2.825, 6.99], [1.998, 4.238, 4.993], [0.0, 5.65, 0.999], [0.0, 7.062, 2.996], [1.998, 8.475, 2.996], [1.998, 9.888, 0.999], [0.0, 5.65, 4.993], [0.0, 7.062, 6.99], [1.998, 8.475, 6.99], [1.998, 9.888, 4.993], [3.995, 0.0, 0.999], [3.995, 1.412, 2.996], [5.993, 2.825, 2.996], [5.993, 4.238, 0.999], [3.995, 0.0, 4.993], [3.995, 1.412, 6.99], [5.993, 2.825, 6.99], [5.993, 4.238, 4.993], [3.995, 5.65, 0.999], [3.995, 7.062, 2.996], [5.993, 8.475, 2.996], [5.993, 9.888, 0.999], [3.995, 5.65, 4.993], [3.995, 7.062, 6.99], [5.993, 8.475, 6.99], [5.993, 9.888, 4.993]]}, "structure_after_relaxing": {"cell_A": [[7.99, 0.0, 0.0], [0.0, 11.3, 0.0], [0.0, 0.0, 7.995]], "symbols": ["Zn", "S", "Zn", "Se", "Mg", "Se", "Zn", "Se", "Zn", "S", "Zn", "Se", "Mg", "Se", "Zn", "Se", "Zn", "S", "Zn", "Se", "Zn", "Se", "Zn", "Se", "Zn", "Se", "Zn", "Se", "Mg", "Se", "Zn", "Se"], "positions_A": [[0.0, 0.055, 1.062], [0.0, 1.465, 2.914], [2.018, 2.705, 2.951], [1.994, 4.24, 1.03], [-0.0, 0.081, 4.913], [0.0, 1.438, 7.061], [2.007, 2.816, 7.038], [1.983, 4.099, 4.964], [-0.0, 5.698, 1.059], [-0.0, 7.118, 2.934], [1.947, 8.447, 2.972], [1.988, 9.937, 1.037], [0.0, 5.678, 4.912], [-0.0, 7.108, 7.043], [2.003, 8.528, 7.037], [2.033, 9.859, 4.975], [3.995, 0.037, 1.072], [3.995, 1.391, 2.99], [5.972, 2.705, 2.951], [5.996, 4.24, 1.03], [3.995, 0.023, 4.924], [3.995, 1.381, 7.005], [5.983, 2.816, 7.038], [6.008, 4.099, 4.964], [3.995, 5.645, 1.01], [3.995, 7.102, 2.95], [6.043, 8.447, 2.972], [6.002, 9.937, 1.037], [3.995, 5.614, 4.996], [3.995, 7.106, 7.056], [5.987, 8.528, 7.037], [5.958, 9.859, 4.975]]}}, "second_layer": {"material": "GaAs", "cell": "four atoms", "unstrained_a_by_Vegards_law_A": 5.651, "mean_strain_in_plane_percent": -0.02, "strain_along_growth_axis_percent": 0.01, "mean_tensile_stress_in_plane_GPa": -0.1, "mean_bond_lengths_A": {"Ga–As": 2.447}, "band_gap_eV": {"HSE06": 1.414, "HSE06 with spin–orbit coupling": 1.306}, "HSE06_valleys_above_conduction_edge_eV": {"Γ": [0.0], "L": [0.35, 0.35, 0.35, 0.35], "Δ": [0.62, 0.62, 0.62], "X": [0.65, 0.65, 0.65]}, "r2SCAN_splitting_of_top_two_valence_bands_eV": 0.001, "structure_before_relaxing": {"cell_A": [[3.995, 0.0, 0.0], [0.0, 5.65, 0.0], [0.0, 0.0, 3.996]], "symbols": ["Ga", "As", "Ga", "As"], "positions_A": [[0.0, 0.0, 0.999], [0.0, 1.412, 2.997], [1.998, 2.825, 2.997], [1.998, 4.238, 0.999]]}, "structure_after_relaxing": {"cell_A": [[3.995, 0.0, 0.0], [0.0, 5.65, 0.0], [0.0, 0.0, 3.996]], "symbols": ["Ga", "As", "Ga", "As"], "positions_A": [[0.0, 0.0, 0.999], [0.0, 1.412, 2.997], [1.998, 2.825, 2.997], [1.998, 4.238, 0.999]]}}, "superlattice_before_relaxing": {"cell_A": [[7.99, 0.0, 0.0], [0.0, 11.3, 0.0], [0.0, 0.0, 31.974]], "symbols": ["Zn", "S", "Zn", "Se", "Mg", "Se", "Zn", "Se", "Zn", "S", "Zn", "Se", "Mg", "Se", "Zn", "Se", "Zn", "S", "Zn", "Se", "Zn", "Se", "Zn", "Se", "Zn", "Se", "Zn", "Se", "Mg", "Se", "Zn", "Se", "Zn", "S", "Zn", "Se", "Mg", "Se", "Zn", "Se", "Zn", "S", "Zn", "Se", "Mg", "Se", "Zn", "Se", "Zn", "S", "Zn", "Se", "Zn", "Se", "Zn", "Se", "Zn", "Se", "Zn", "Se", "Mg", "Se", "Zn", "Se", "Ga", "As", "Ga", "As", "Ga", "As", "Ga", "As", "Ga", "As", "Ga", "As", "Ga", "As", "Ga", "As", "Ga", "As", "Ga", "As", "Ga", "As", "Ga", "As", "Ga", "As", "Ga", "As", "Ga", "As", "Ga", "As", "Ga", "As", "Ga", "As", "Ga", "As", "Ga", "As", "Ga", "As", "Ga", "As", "Ga", "As", "Ga", "As", "Ga", "As", "Ga", "As", "Ga", "As", "Ga", "As", "Ga", "As", "Ga", "As", "Ga", "As", "Ga", "As"], "positions_A": [[0.0, 0.055, 1.062], [0.0, 1.465, 2.914], [2.018, 2.705, 2.951], [1.994, 4.24, 1.03], [7.99, 0.081, 4.913], [0.0, 1.438, 7.061], [2.007, 2.816, 7.038], [1.983, 4.099, 4.964], [0.0, 5.698, 1.059], [0.0, 7.118, 2.934], [1.947, 8.447, 2.972], [1.988, 9.937, 1.037], [0.0, 5.678, 4.912], [0.0, 7.108, 7.043], [2.003, 8.528, 7.037], [2.033, 9.859, 4.975], [3.995, 0.037, 1.072], [3.995, 1.391, 2.99], [5.972, 2.705, 2.951], [5.996, 4.24, 1.03], [3.995, 0.023, 4.924], [3.995, 1.381, 7.005], [5.983, 2.816, 7.038], [6.008, 4.099, 4.964], [3.995, 5.645, 1.01], [3.995, 7.102, 2.95], [6.043, 8.447, 2.972], [6.002, 9.937, 1.037], [3.995, 5.614, 4.996], [3.995, 7.106, 7.056], [5.987, 8.528, 7.037], [5.958, 9.859, 4.975], [0.0, 0.055, 9.056], [0.0, 1.465, 10.909], [2.018, 2.705, 10.945], [1.994, 4.24, 9.025], [7.99, 0.081, 12.908], [0.0, 1.438, 15.056], [2.007, 2.816, 15.033], [1.983, 4.099, 12.958], [0.0, 5.698, 9.054], [0.0, 7.118, 10.928], [1.947, 8.447, 10.966], [1.988, 9.937, 9.032], [0.0, 5.678, 12.907], [0.0, 7.108, 15.038], [2.003, 8.528, 15.032], [2.033, 9.859, 12.97], [3.995, 0.037, 9.067], [3.995, 1.391, 10.984], [5.972, 2.705, 10.945], [5.996, 4.24, 9.025], [3.995, 0.023, 12.919], [3.995, 1.381, 15.0], [5.983, 2.816, 15.033], [6.008, 4.099, 12.958], [3.995, 5.645, 9.005], [3.995, 7.102, 10.945], [6.043, 8.447, 10.966], [6.002, 9.937, 9.032], [3.995, 5.614, 12.991], [3.995, 7.106, 15.05], [5.987, 8.528, 15.032], [5.958, 9.859, 12.97], [7.99, 0.0, 16.988], [7.99, 1.412, 18.986], [1.998, 2.825, 18.986], [1.998, 4.238, 16.988], [7.99, 0.0, 20.985], [7.99, 1.412, 22.983], [1.998, 2.825, 22.983], [1.998, 4.238, 20.985], [7.99, 0.0, 24.981], [7.99, 1.412, 26.979], [1.998, 2.825, 26.979], [1.998, 4.238, 24.981], [7.99, 0.0, 28.977], [7.99, 1.412, 30.975], [1.998, 2.825, 30.975], [1.998, 4.238, 28.977], [7.99, 5.65, 16.988], [7.99, 7.062, 18.986], [1.998, 8.475, 18.986], [1.998, 9.888, 16.988], [7.99, 5.65, 20.985], [7.99, 7.062, 22.983], [1.998, 8.475, 22.983], [1.998, 9.888, 20.985], [7.99, 5.65, 24.981], [7.99, 7.062, 26.979], [1.998, 8.475, 26.979], [1.998, 9.888, 24.981], [7.99, 5.65, 28.977], [7.99, 7.062, 30.975], [1.998, 8.475, 30.975], [1.998, 9.888, 28.977], [3.995, 0.0, 16.988], [3.995, 1.412, 18.986], [5.993, 2.825, 18.986], [5.993, 4.238, 16.988], [3.995, 0.0, 20.985], [3.995, 1.412, 22.983], [5.993, 2.825, 22.983], [5.993, 4.238, 20.985], [3.995, 0.0, 24.981], [3.995, 1.412, 26.979], [5.993, 2.825, 26.979], [5.993, 4.238, 24.981], [3.995, 0.0, 28.977], [3.995, 1.412, 30.975], [5.993, 2.825, 30.975], [5.993, 4.238, 28.977], [3.995, 5.65, 16.988], [3.995, 7.062, 18.986], [5.993, 8.475, 18.986], [5.993, 9.888, 16.988], [3.995, 5.65, 20.985], [3.995, 7.062, 22.983], [5.993, 8.475, 22.983], [5.993, 9.888, 20.985], [3.995, 5.65, 24.981], [3.995, 7.062, 26.979], [5.993, 8.475, 26.979], [5.993, 9.888, 24.981], [3.995, 5.65, 28.977], [3.995, 7.062, 30.975], [5.993, 8.475, 30.975], [5.993, 9.888, 28.977]]}, "superlattice_after_relaxing": {"cell_A": [[7.99, 0.0, 0.0], [0.0, 11.3, 0.0], [0.0, 0.0, 31.974]], "symbols": ["Zn", "S", "Zn", "Se", "Mg", "Se", "Zn", "Se", "Zn", "S", "Zn", "Se", "Mg", "Se", "Zn", "Se", "Zn", "S", "Zn", "Se", "Zn", "Se", "Zn", "Se", "Zn", "Se", "Zn", "Se", "Mg", "Se", "Zn", "Se", "Zn", "S", "Zn", "Se", "Mg", "Se", "Zn", "Se", "Zn", "S", "Zn", "Se", "Mg", "Se", "Zn", "Se", "Zn", "S", "Zn", "Se", "Zn", "Se", "Zn", "Se", "Zn", "Se", "Zn", "Se", "Mg", "Se", "Zn", "Se", "Ga", "As", "Ga", "As", "Ga", "As", "Ga", "As", "Ga", "As", "Ga", "As", "Ga", "As", "Ga", "As", "Ga", "As", "Ga", "As", "Ga", "As", "Ga", "As", "Ga", "As", "Ga", "As", "Ga", "As", "Ga", "As", "Ga", "As", "Ga", "As", "Ga", "As", "Ga", "As", "Ga", "As", "Ga", "As", "Ga", "As", "Ga", "As", "Ga", "As", "Ga", "As", "Ga", "As", "Ga", "As", "Ga", "As", "Ga", "As", "Ga", "As", "Ga", "As"], "positions_A": [[0.0, 0.047, 0.974], [-0.0, 1.361, 2.912], [2.016, 2.603, 2.945], [1.989, 4.176, 1.036], [7.99, -0.025, 4.907], [0.0, 1.346, 7.041], [2.004, 2.731, 7.006], [1.98, 4.022, 4.938], [0.0, 5.681, 1.014], [0.0, 7.039, 2.942], [1.952, 8.357, 2.947], [1.989, 9.874, 1.017], [0.0, 5.596, 4.909], [0.0, 7.019, 7.03], [2.005, 8.436, 7.004], [2.036, 9.77, 4.948], [3.995, 0.031, 1.018], [3.995, 1.3, 3.0], [5.974, 2.603, 2.945], [6.001, 4.176, 1.036], [3.995, -0.064, 4.923], [3.995, 1.3, 6.991], [5.987, 2.731, 7.006], [6.01, 4.022, 4.938], [3.995, 5.617, 0.927], [3.995, 7.008, 2.932], [6.038, 8.357, 2.947], [6.001, 9.874, 1.017], [3.995, 5.526, 4.98], [3.995, 7.011, 7.039], [5.986, 8.436, 7.004], [5.954, 9.77, 4.948], [0.0, -0.033, 9.044], [0.0, 1.367, 10.906], [2.015, 2.616, 10.928], [1.993, 4.147, 9.001], [7.99, -0.016, 12.908], [-0.0, 1.391, 15.049], [2.013, 2.815, 15.063], [1.978, 4.015, 12.929], [0.0, 5.607, 9.041], [-0.0, 7.031, 10.912], [1.95, 8.359, 10.936], [1.989, 9.846, 9.0], [-0.0, 5.589, 12.883], [-0.0, 7.059, 14.996], [2.004, 8.517, 15.051], [2.032, 9.773, 12.934], [3.995, -0.052, 9.047], [3.995, 1.307, 10.959], [5.976, 2.616, 10.928], [5.998, 4.147, 9.001], [3.995, -0.07, 12.88], [3.995, 1.335, 14.948], [5.977, 2.815, 15.063], [6.012, 4.015, 12.929], [3.995, 5.553, 8.996], [3.995, 7.007, 10.941], [6.04, 8.359, 10.936], [6.001, 9.846, 9.0], [3.995, 5.515, 12.988], [3.995, 7.052, 15.038], [5.986, 8.517, 15.051], [5.958, 9.773, 12.934], [7.99, 0.016, 17.096], [7.99, 1.513, 19.016], [1.997, 2.928, 18.999], [2.004, 4.288, 16.975], [7.99, 0.089, 21.007], [7.99, 1.5, 23.003], [1.998, 2.911, 23.005], [1.998, 4.324, 21.008], [7.99, 0.088, 24.998], [7.99, 1.497, 26.993], [1.998, 2.91, 27.001], [1.998, 4.323, 25.003], [7.99, 0.091, 28.994], [7.99, 1.462, 30.999], [1.996, 2.842, 30.916], [2.0, 4.336, 28.992], [7.99, 5.669, 17.059], [7.99, 7.152, 19.0], [1.997, 8.57, 19.004], [1.997, 9.94, 16.991], [7.99, 5.737, 21.001], [7.99, 7.15, 23.0], [1.998, 8.563, 23.006], [1.997, 9.975, 21.008], [7.99, 5.736, 24.999], [7.99, 7.148, 26.997], [1.997, 8.562, 26.999], [1.997, 9.976, 25.003], [7.99, 5.746, 29.003], [7.99, 7.1, 31.03], [1.996, 8.489, 30.928], [1.998, 9.978, 28.997], [3.995, 0.017, 17.059], [3.995, 1.513, 18.991], [5.993, 2.928, 18.999], [5.986, 4.288, 16.975], [3.995, 0.089, 20.992], [3.995, 1.498, 22.997], [5.992, 2.911, 23.005], [5.992, 4.324, 21.008], [3.995, 0.087, 24.999], [3.995, 1.496, 27.001], [5.993, 2.91, 27.001], [5.992, 4.323, 25.003], [3.995, 0.095, 29.011], [3.995, 1.459, 31.034], [5.994, 2.842, 30.916], [5.99, 4.336, 28.992], [3.995, 5.676, 17.091], [3.995, 7.159, 19.019], [5.994, 8.57, 19.004], [5.994, 9.94, 16.991], [3.995, 5.736, 21.009], [3.995, 7.151, 23.002], [5.993, 8.563, 23.006], [5.994, 9.975, 21.008], [3.995, 5.736, 24.995], [3.995, 7.151, 26.984], [5.993, 8.562, 26.999], [5.993, 9.976, 25.003], [3.995, 5.754, 28.984], [3.995, 7.104, 31.004], [5.995, 8.489, 30.928], [5.993, 9.978, 28.997]]}, "run_times": ["r²SCAN+rVV10 relaxation of a strained layer in VASP, 2 runs (4 to 32 atoms): 59 to 3,264 s each on 16 vCPUs (AMD EPYC).", "r²SCAN and HSE06 levels of a strained layer in VASP, 2 runs (4 to 32 atoms): 190 to 1,614 s each on 16 vCPUs (AMD EPYC).", "r²SCAN levels of a strained layer, without and with spin–orbit coupling, in VASP, 2 runs (4 to 32 atoms): 41 to 1,099 s each on 16 vCPUs (AMD EPYC, Intel Xeon).", "r²SCAN relaxation of the superlattice in VASP (128 atoms): 3,300 s on 60 vCPUs (AMD EPYC)."]}